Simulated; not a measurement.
{"film": "amorphous In–Ga–Zn oxide (In:Ga:Zn = 2:1:2)", "defect": "one H in an oxygen vacancy", "series": "Single H atoms in oxygen vacancies in amorphous In–Ga–Zn oxide (In:Ga:Zn = 2:1:2), from site to site", "method": "Plane-wave PAW DFT in our DFT code, at the one k-point (¼, ¼, ¼) and at the film's own fixed lattice. r²SCAN found the structures, with the middle of a smooth cutoff at 330 eV in the searches and then at 540 eV. HSE06, DD-PBE0 and HISS are single points at those structures, at 510 eV. DD-PBE0 has 1/ε∞ = 0.265 of exact exchange, by the film's calculated ε∞, and HISS is a double range-separated hybrid. An even number of electrons was relaxed without spin, and then tested for a lower magnetic state in r²SCAN, but in the hybrids only at saddles with a narrow gap. \"HSE06, relaxed\" is no single point, but has each structure converged again in HSE06. At each charge DFT relaxed starting structures about the site, and for a full shell that stayed there a learned potential proposed more. The lowest form at the site was taken, which needn't be the lowest in the cell. Where hops were searched, it then settled, step by step, into any lower minimum that it reaches with its electrons kept, either over less than 0.2 eV or, if that minimum is no hop away, by a way no higher than its lowest hop. Values are for the settled form unless they say otherwise. Only forms with the H on metal were searched, and a hydroxyl beside trapped electrons may lie lower. Further electrons count as the defect's if a metal within 4.2 Å of the H has a good share of them, so their trap may be a new bond beside it. Some starts at −1 moved metals or an O by 1 to 3 Å to make room for one, and how fast such a form arises is unknown. The learned potential followed up only the first round of those starts, and only where that gave a new or lower form. A formation energy has the Fermi level at the conduction edge, counts O from ½O₂ and H from ½H₂ at rest, and has Kumagai and Oba's correction for a charge's images. A level (q/q′) is the Fermi level at which those charges tie. Levels are counted from the same method's conduction edge in the perfect cell, with its atoms at rest, so a negative one is in the gap and a positive one in the band. That edge is at Γ, from a 2×2×2 mesh. Electrons that spread over more than a quarter of the atoms are the band's, and give no value. Atoms' shares and charges, lengths and harmonic wavenumbers are r²SCAN's. A free energy adds the ideal gas and three modes for each atom that comes or goes, and no other change in the film's vibrations or edges. To see whether the glass itself had relaxed, each full shell's form was undone, with any missing O put back in the best of up to 25 holes. A form one hop away wasn't, and may include such a gain. It's the end of one of the lowest few hops, and others may end lower. In, Ga and Zn count as bonded to O within 2.65, 2.35 and 2.5 Å, and to H within 2.45, 2.2 and 2.25. A bond to O is broken or made if it passes that by 0.15 Å on both sides. Coordinates are in Å from the O, the vacant site, the H or the middle of two H.", "film's_making": "The film is modelled by 7 cubic, periodic and stoichiometric cells of 161 atoms, with no surface and no hydrogen of their own. A learned potential cooled each from a melt, at 10 K/ps from 1,900 to 700 K, at no pressure. 1 more of this film's cells was dropped for beginning to crystallise. r²SCAN relaxed the cells to zero pressure, though a cube keeps a shear stress of about 1 GPa, and aged them: it put a vacancy (neutral, and +2) or a proton at each O, or a hydride beside each metal atom, relaxed, undid that and relaxed again, and kept any form that was over 0.04 eV lower with no O–O or metal–metal bond. A wider search can still find lower ones. A sputtered or ALD film isn't made so, and its structure may differ.", "known_errors": "At 34 sites r²SCAN's search was repeated with twice the effort and another seed. Of their 60 forms, 49 kept their energy within 0.05 eV. Seven came out lower, by up to 0.4 eV (about 30% of r²SCAN's gap), and four higher, by up to 0.75. Forms in five compositions were relaxed again in cells eight times as large, in r²SCAN at the lower cutoff and with no new search. Some bare vacancies then gave their electrons to the band, and fell by 0.4 to 1.5 eV (30% of r²SCAN's gap or more), so the small cell can hold forms that a film wouldn't. They were all three neutral ones whose filled level lay within 0.3 eV of the conduction edge, three of 13 from there to 0.7, and seven of nine at +1 within 0.6, but none of 13 deeper forms. With electrons kept at the defect, 39 levels moved by 0.05 eV (root mean square; 4% of that gap), and 81 formation energies by 0.06, but 20 others, in which more than five atoms move over 0.5 Å, by 0.18 (15%). At the same structures, 16 r²SCAN levels differed in VASP by 0.04 eV, and 40 formation energies by 0.07 (root mean squares; 3 and 5% of the gap). From each method's conduction edge, 29 levels lay on average 0.57 eV higher in r²SCAN than in the RPA with G₀W₀'s edge, and 0.40 higher in HSE06 (19 and 14% of G₀W₀'s gap). DD-PBE0's and HISS's differed from the RPA's by 2 and 5% of it (root mean squares), though their gaps are 17% wider. Those tests were made before starts that rearrange the film were added at −1. With about twice the starts, that form's energy then stayed within 0.05 eV at 11 of 16 sites, fell at two, by up to 0.7 eV (about half of r²SCAN's gap), and rose at three, by up to 0.5. In cells eight times as large, 20 forms with two electrons trapped beside one H were relaxed again too. Five of the nine whose filled level lay over r²SCAN's conduction edge or within 0.3 eV of it gave them to the band, but none of 11 deeper ones. With their electrons kept, their levels moved by 0.05 eV (root mean square; 3% of r²SCAN's gap). ", "lab_check": "We found no measured thermodynamic level or formation energy of this defect in an amorphous film, so those and their trends with composition are unchecked. In crystalline ZnO, r²SCAN makes H on an O site a shallow donor, as is observed. Five of hydrogen's harmonic wavenumbers in crystalline ZnO and In₂O₃ were 5.3% from measured ones in r²SCAN (root mean square, with the stretches' anharmonicity taken out), which just misses our bar of 5%. This defect's two were 8% low and 5% high. HSE06's gap of amorphous InGaZnO₄ is 21% under measured ones, and DD-PBE0's and HISS's are 8 to 9% over.", "cell": {"atoms": "In28 Ga14 Zn28 O91", "side_Å": 12.71, "film's_density_g/cm³": 6.03}, "site": "cell 2, site 106 (Ga2Zn), an O that was chosen at random, apart from its cell's others", "that_O_in_the_perfect_film": {"its_metals_(and_how_many_O_each_has)": "Ga at 1.82 Å (4 O), Ga at 1.85 Å (4 O), Zn at 1.98 Å (4 O)", "Bader_charge_e": -1.33, "electron's_potential_energy_over_the_mean_at_O_eV": -0.21, "atoms_within_3.5_Å_xyz": "O 0.00 0.00 0.00; Ga 1.20 -1.05 -0.88; Ga 0.13 1.23 1.38; Zn -1.70 -1.01 0.16; O -1.58 1.93 1.08; O 1.81 -2.03 0.58; O -2.41 -0.03 -1.46; Zn 0.46 -1.75 2.29; O 0.75 0.21 2.82; O 2.28 0.07 -1.88; O 0.33 -2.44 -1.71; O -1.68 -1.37 2.14; O -0.20 2.68 -1.55; In -2.28 2.07 -0.88; O 1.20 2.71 1.33; In 0.92 1.53 -2.94"}, "cell's_gap_eV": {"r²SCAN": 1.16, "HSE06": 2.25, "DD-PBE0": 3.09, "HISS": 3.15, "HSE06, relaxed": 2.33}, "calculated_static_permittivity_in_the_correction": 13.2, "charges": [{"charge": "+1", "starting_structures": "28", "hydrogen_is": "H on metal", "hydrogen": [{"nearest_O_Å": 2.366, "its_metals": "Ga at 1.57 Å (3 O), Zn at 2.03 Å (4 O)", "Bader_charge_e": -0.43}], "from_the_chosen_site_Å": 0.28, "film's_change": {"furthest_move": "O by 0.86 Å", "move_over_0.5_Å": "2 O, 1 Ga and 1 Zn", "bonds_broken": "2 Zn–O", "bonds_made": "1 Ga–O and 1 Zn–O"}, "atoms_within_3.5_Å_xyz": "H 0.00 0.00 0.00; Ga 1.09 -0.91 -0.67; Zn -1.84 -0.70 0.48; O -1.70 1.24 1.07; Ga -0.21 1.48 2.11; O 1.79 -1.89 0.78; O -2.37 0.06 -1.37; O 2.25 0.17 -1.67; O 0.38 -2.36 -1.55; O -0.21 2.73 -1.34; Zn 0.50 -1.68 2.51; O 0.88 0.25 2.95; O -1.60 -1.30 2.42; In -2.29 2.14 -0.72; In 0.93 1.62 -2.76; O 0.80 2.90 1.65", "H's_wavenumbers_cm⁻¹": [1910, 670, 612], "formation_energy_eV": {"r²SCAN": 3.15, "HSE06": 3.17, "DD-PBE0": 3.54, "HISS": 3.72, "HSE06, relaxed": 3.21}, "of_which_the_images'_correction_in_r²SCAN_eV": 0.08, "to_add_for_a_free_energy_eV": {"for its O, against 0.2 bar of O₂": {"100 °C": -0.4}, "for its H, against 0.05 bar of H₂": {"100 °C": 0.31}, "note": "Those two gases can't be in equilibrium together. In H₂, water sets a far lower potential for O, which wasn't calculated."}}, {"charge": "0", "starting_structures": "11, of which 8 gave electrons to the conduction band", "hydrogen_is": "H on metal", "hydrogen": [{"nearest_O_Å": 2.653, "its_metals": "Ga at 1.61 Å (3 O), Zn at 1.86 Å (3 O)", "Bader_charge_e": -0.45}], "trapped_electrons": {"of_the_highest_filled_level": "Ga with 3 O has 31% (and gains 0.54 e)"}, "from_the_chosen_site_Å": 0.2, "film's_change": {"furthest_move": "Ga by 1.34 Å", "move_over_0.5_Å": "1 Ga, 1 Zn and 2 O", "bonds_broken": "1 In–O, 1 Ga–O and 1 Zn–O", "bonds_made": "1 Ga–O and 1 Zn–O"}, "trapped_electrons'_Kohn–Sham_level_eV": {"r²SCAN": 0.12, "HSE06": -0.31, "DD-PBE0": -1.06, "HISS": -0.83, "HSE06, relaxed": -0.48}, "formation_energy_eV": {"r²SCAN": 5.38, "HSE06": 5.28, "DD-PBE0": 5.33, "HISS": 5.71, "HSE06, relaxed": 5.27}}, {"charge": "−1", "starting_structures": "116, of which 68 gave electrons to the conduction band, 3 trapped their charge elsewhere in the film and 4 went to another place or bonding", "hydrogen_is": "H on metal", "hydrogen": [{"nearest_O_Å": 2.324, "its_metals": "Ga at 1.57 Å (3 O), Ga at 2.07 Å (3 O)", "Bader_charge_e": -0.45}], "trapped_electrons": {"of_the_highest_filled_level": "Ga with 3 O has 18% (and gains 0.67 e), Zn with 3 O has 17% (and gains 0.42 e)", "closest_of_those_metals": "Ga–Zn at 2.46 Å, against 3.08 in the perfect film"}, "from_the_chosen_site_Å": 1.57, "film's_change": {"furthest_move": "Ga by 0.39 Å"}, "atoms_within_3.5_Å_xyz": "H 0.00 0.00 0.00; Ga -0.91 0.47 1.19; Ga -0.53 -1.78 -0.92; O 0.79 -0.83 -2.02; O -0.02 2.10 1.32; O -0.58 -0.57 2.71; O 0.38 -2.78 0.46; Zn 2.55 -0.75 -1.06; O -1.51 1.88 -1.67; O 2.12 0.43 1.99; Zn -0.50 2.88 -0.43; O -2.69 1.04 0.89; In -0.42 0.70 -3.07; Zn -2.82 -1.87 -0.03; Zn -0.91 -2.54 2.13; In 2.47 2.22 0.96", "H's_wavenumbers_cm⁻¹": [1899, 773, 553], "trapped_electrons'_Kohn–Sham_level_eV": {"r²SCAN": 0.27, "HSE06": -0.17, "DD-PBE0": -0.9, "HISS": -0.58, "HSE06, relaxed": -0.43}, "formation_energy_eV": {"r²SCAN": 5.59, "HSE06": 5.33, "DD-PBE0": 5.02, "HISS": 5.45, "HSE06, relaxed": 5.25}, "of_which_the_images'_correction_in_r²SCAN_eV": 0.1, "to_add_for_a_free_energy_eV": {"for its O, against 0.2 bar of O₂": {"100 °C": -0.4}, "for its H, against 0.05 bar of H₂": {"100 °C": 0.31}, "note": "Those two gases can't be in equilibrium together. In H₂, water sets a far lower potential for O, which wasn't calculated."}}], "level_(+1/−1)_from_the_conduction_edge_eV": {"r²SCAN": 1.22, "HSE06": 1.08, "DD-PBE0": 0.74, "HISS": 0.87, "HSE06, relaxed": 1.02}, "stable_charge_at_the_conduction_edge,_before_any_hop": {"r²SCAN": "+1", "HSE06": "+1", "DD-PBE0": "+1", "HISS": "+1", "HSE06, relaxed": "+1"}, "those_methods_agree_on_it": true, "formation_energy_of_this_site's_vacancy_with_no_H,_before_any_settling_elsewhere,_by_charge_eV": {"+2": {"r²SCAN": 3.09, "HSE06": 3.22, "DD-PBE0": 3.96, "HISS": 4.13, "HSE06, relaxed": 3.29}, "0": {"r²SCAN": 3.89, "HSE06": 3.77, "DD-PBE0": 3.82, "HISS": 4.28, "HSE06, relaxed": 3.76}}, "energy_of_filling_it_from_H₂,_for_each_H,_with_electrons_at_the_conduction_edge_eV": {"from charge 0 to +1": {"r²SCAN": -0.74, "HSE06": -0.6, "DD-PBE0": -0.28, "HISS": -0.56, "HSE06, relaxed": -0.55}, "from charge +2 to +1": {"r²SCAN": 0.06, "HSE06": -0.05, "DD-PBE0": -0.42, "HISS": -0.41, "HSE06, relaxed": -0.08}}, "notes": ["At charge 0, in r²SCAN, HSE06 and relaxed HSE06, the highest filled level lies over the conduction edge or within 0.6 eV of it, so in a larger cell the band may take its electrons.", "At charge −1, in r²SCAN and HSE06, the highest filled level lies over the conduction edge or within 0.3 eV of it, so in a larger cell the band may take its electrons.", "At charge −1, a start whose charge was trapped further off, and so doesn't count as this defect's, lay 0.3 eV lower in the search."], "note_on_the_runs": "A run of rough relaxations has up to four, with the time of all and the steps of the longest.", "run_times": ["rough r²SCAN relaxations of a search, in our DFT code, 27 runs (161 atoms): 48 to 666 s each on 8 vCPUs (AMD EPYC, Intel Xeon).", "relaxations with a learned potential, and not DFT, 2 runs (161 atoms): 6 to 8 s each on one shared H100.", "rough r²SCAN relaxations of a search, in our DFT code, 50 runs (161 atoms): 99 to 2,146 s each on 4 vCPUs (AMD EPYC, AMD EPYC 9755, Intel Xeon).", "r²SCAN relaxation and single point, in our DFT code, 4 runs (161 atoms): 146 to 579 s each on 8 vCPUs (AMD EPYC, AMD EPYC 9755, Intel Xeon).", "single points in HSE06, DD-PBE0, HISS, with the search for lower states, in our DFT code, 3 runs (161 atoms): 56 to 100 s each on one H100.", "HSE06 relaxation and single point, in our DFT code, 3 runs (161 atoms): 23 to 51 s each on one H100.", "single points in HSE06, DD-PBE0, HISS, with the search for lower states, in our DFT code, 2 runs (161 atoms): 35 to 38 s each on one H200.", "HSE06 relaxation and single point, in our DFT code, 2 runs (161 atoms): 19 to 22 s each on one H200.", "r²SCAN force constants by finite differences, in our DFT code, 3 runs (161 atoms): 151 to 242 s each on 8 vCPUs (AMD EPYC, AMD EPYC 9755).", "the molecule O₂ in each method, in our DFT code (2 atoms): 48 s on one H200.", "the molecule H₂ in each method, in our DFT code (2 atoms): 104 s on one H200.", "r²SCAN relaxation and single point, in our DFT code (161 atoms): 11 s on one H200.", "single points in r²SCAN, HSE06, DD-PBE0, HISS, with the search for lower states, in our DFT code (161 atoms): 107 s on one H200.", "single points in HSE06, with the search for lower states, in our DFT code (161 atoms): 33 s on one H200."]}